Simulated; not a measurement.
{"series": "Os in place of Pt at the dislocations of Pt", "what_changes": "the dislocation", "about": "These values are gathered from the members' own records, and the series may have further members that aren't given here. A pair of members is compared in the methods that have both. The methods disagree on it if two put it in opposite orders, each by more than any stated margin, and it's otherwise too close to tell if one is within that margin. Signs are counted likewise. A percentage is null where the mean size is within the margin. Agreement between methods doesn't show that they're right.", "quantities": [{"quantity": "the binding energy at the best place found, in eV (positive for attraction)", "methods_and_checks": ["Plane-wave PAW DFT, on periodic arrays of dislocations 1 to 4 nm apart. PBEsol relaxed the structures, or RPBE those of Fe, Co and Ni, and the other methods are single points. This kind of calculation narrowly missed its check against measurements. r²SCAN gave 9 of 13 bindings within a factor of 1.5 (median error 18%), while H in Al, N in Fe, O in Ta and Ag in Al were 36 to 70% too weak. Differences between like cases had 13 of 16 signs right, but a median error of 53%, where 50% was allowed. That covers only the hosts Al, Fe, Ni, Cu, Ag, Ta and W."], "members": [{"member": "1/2⟨110⟩ edge dislocation", "note": "Its record lists doubts.", "PBEsol": -0.06, "r²SCAN": -0.04, "RPBE": -0.02}, {"member": "1/2⟨110⟩ 60° dislocation", "note": "Its record lists doubts.", "PBEsol": -0.01, "r²SCAN": -0.01, "RPBE": 0.0}], "agreement": {"margin": 0.03, "all methods": {"on_each_member's_sign": {"agree": 0, "disagree": 0, "too_close_to_tell": 2}, "on_each_pair's_order": {"agree": 0, "disagree": 0, "too_close_to_tell": 1}}, "r²SCAN against PBEsol": {"on_each_member's_sign": {"agree": 1, "disagree": 0, "too_close_to_tell": 1}, "on_each_pair's_order": {"agree": 0, "disagree": 0, "too_close_to_tell": 1}, "mean_difference": 0.01, "mean_absolute_difference_as_percent_of_the_mean_size": 28.6, "mean_absolute_difference_in_changes_between_members_as_percent_of_their_mean_size": 40.0}, "RPBE against PBEsol": {"on_each_member's_sign": {"agree": 0, "disagree": 0, "too_close_to_tell": 2}, "on_each_pair's_order": {"agree": 0, "disagree": 0, "too_close_to_tell": 1}, "mean_difference": 0.025, "mean_absolute_difference_as_percent_of_the_mean_size": 71.4, "mean_absolute_difference_in_changes_between_members_as_percent_of_their_mean_size": 60.0}}}]}